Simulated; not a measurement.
{"material": "amorphous Ti₉₀Ta₁₀ oxide", "family": "amorphous high-κ oxides", "design": {"base": "Ti", "second": "Ta", "second_percent": 10, "third": null, "third_percent": 0, "fourth": null, "fourth_percent": 0, "nitrogen": 0}, "nominal_atomic_percent": {"O": 67.21, "Ta": 3.28, "Ti": 29.51}, "method": "One cell of this glass, which learned potentials quenched from the melt and DFT then relaxed. One cell's values scatter about the glass's. Springs kept the hot anions from pairing. So fast a quench leaves more disorder than a real glass has, and the composition may really crystallise or unmix. VASP then calculated the cells in r²SCAN+rVV10 at one k-point, without spin. A cell counts as relaxed if no force is over 0.15 eV/Å. A learned potential proposes how the ions follow a strain or a field, and directions in which it slides are pinned. That can leave one cell's modulus a fifth too high. The moduli are Voigt's averages, an upper bound. Neighbours are counted within 1.32 times the cation's usual distance to its three nearest anions, and their means are over the cations. The mean bond length averages each kind of bond's median. The formation energy is from the elements' crystals and molecules, whose runs had their own cutoff and k-meshes, with no correction. The electrons' responses are plain r²SCAN's. The spectrum is of independent electrons on a finer mesh, with the empty bands raised by HSE06's shift. Tauc's line is fitted where α is 30,000 to 200,000 per cm, and no gap is given where it ends well below the cells' lowest transitions. The index is at 633 nm, from ε∞ in a finite field, with that spectrum's dispersion.", "check_against_measurements": {"summary": "Against measurements on dense films and bulk glasses of oxides and oxynitrides, this method's mean error, and its root-mean-square error in a change, were: density 1% low and 5% (45 cases); Young's modulus 18% low and 21% (29 cases); index 1% high and 3% (34 cases); dielectric constant κ 3% low and 37% (76 cases); Tauc gap 13% low and 23% (31 cases, and 1 with no value). Over amorphous materials of all sorts, they were 1% high and 2% for 50 bond lengths, and 1% high and 13% for 53 coordination numbers. No formation energy or thermal conductivity was compared.", "properties": {"density": {"bar": "met", "least_change_taken_as_resolved": "12%"}, "Young's modulus": {"bar": "missed, with an error in a change of 21% (23% among films), against a bar of 11% and 64% for predicting no change", "least_change_taken_as_resolved": "26%"}, "refractive index": {"bar": "missed, with an error in a change of 4.1% among films, against a bar of 3.5% and 19% for predicting no change", "least_change_taken_as_resolved": "7%"}, "dielectric constant κ": {"bar": "missed, with an error in a change of 37% (45% among films), against a bar of 15% and 90% for predicting no change", "least_change_taken_as_resolved": "57%"}, "Tauc gap": {"bar": "missed, with an error in a change of 23%, against a bar of 9% and 39% for predicting no change", "least_change_taken_as_resolved": "26%"}, "mean bond length": {"bar": "missed, with an error in a change of 2.7% among films, against a bar of 2% and 22% for predicting no change", "least_change_taken_as_resolved": "4%"}, "mean coordination number": {"bar": "missed, with an error in a change of 13% (15% among films), against a bar of 10% and 69% for predicting no change", "least_change_taken_as_resolved": "17%"}}}, "atoms_in_the_cell": {"O": 65, "Ta": 2, "Ti": 30}, "density_g_per_cm3": 4.281, "youngs_modulus_gpa": 102.721, "mean_coordination": 5.812, "mean_bond_length_angstrom": 1.949, "formation_energy_ev_per_atom": -3.275, "bulk_modulus_gpa": 62.089, "shear_modulus_gpa": 41.952, "failures": [], "structure_from_the_learned_potential": {"cubic_cell_side_angstrom": 10.356, "positions_angstrom": {"O": [[7.17, 9.498, 1.715], [5.65, 4.962, 2.789], [0.818, 4.842, 8.685], [6.261, 1.485, 0.835], [9.591, 6.089, 7.026], [7.451, 7.058, 1.634], [9.697, 7.667, 10.258], [3.656, 10.226, 5.133], [1.0, 10.112, 4.244], [6.374, 9.51, 9.433], [1.661, 4.644, 6.039], [8.851, 10.296, 10.016], [0.898, 4.501, 3.477], [9.375, 2.68, 3.861], [4.502, 7.372, 4.979], [8.777, 2.444, 9.642], [1.169, 2.98, 0.79], [4.691, 8.292, 7.401], [3.354, 2.745, 4.236], [5.864, 4.457, 0.091], [9.308, 8.307, 4.931], [5.772, 9.428, 3.714], [7.606, 1.941, 5.755], [9.562, 1.67, 1.623], [9.766, 9.474, 2.449], [9.699, 3.313, 6.716], [8.792, 5.348, 4.798], [8.483, 8.641, 7.629], [2.483, 10.017, 7.427], [3.086, 5.744, 2.738], [2.814, 8.53, 9.905], [6.601, 7.111, 9.358], [7.507, 3.976, 7.721], [5.205, 5.158, 7.866], [3.528, 0.575, 2.549], [0.932, 7.845, 7.956], [3.348, 2.111, 10.25], [0.63, 10.226, 9.077], [3.205, 4.86, 10.347], [4.832, 7.032, 1.004], [4.192, 3.226, 1.902], [1.928, 1.853, 6.047], [6.811, 4.079, 4.625], [8.391, 0.172, 4.201], [9.985, 0.346, 6.609], [2.92, 6.594, 7.309], [7.487, 0.916, 7.808], [8.549, 4.635, 2.15], [6.606, 9.502, 6.214], [9.686, 7.144, 2.69], [6.764, 6.824, 6.729], [1.617, 0.45, 0.907], [5.883, 1.824, 3.413], [0.32, 5.19, 1.061], [5.007, 2.677, 6.113], [5.737, 2.173, 8.869], [4.78, 9.507, 1.086], [3.109, 3.362, 7.979], [8.548, 5.227, 9.609], [1.27, 1.918, 3.07], [7.255, 7.159, 4.134], [0.696, 2.308, 8.749], [3.971, 4.954, 5.32], [2.047, 8.317, 2.448], [1.374, 7.015, 4.838]], "Ta": [[9.423, 3.829, 8.504], [2.84, 9.408, 1.215]], "Ti": [[2.617, 2.107, 1.749], [0.564, 8.259, 3.681], [5.153, 3.349, 3.883], [1.04, 5.99, 7.197], [1.085, 0.882, 7.466], [3.171, 3.354, 6.205], [4.617, 6.319, 6.531], [6.601, 8.392, 7.857], [4.282, 5.387, 1.485], [2.186, 5.468, 4.3], [6.449, 2.487, 7.182], [5.099, 2.735, 0.154], [5.701, 0.268, 2.402], [10.278, 3.677, 2.238], [10.275, 1.236, 10.286], [4.994, 9.038, 5.301], [7.36, 5.458, 3.358], [9.853, 8.744, 8.892], [2.459, 0.988, 4.433], [7.275, 0.797, 9.621], [8.199, 8.42, 2.958], [6.205, 8.156, 0.616], [9.257, 6.165, 0.938], [6.609, 5.268, 8.987], [8.613, 3.482, 5.218], [9.925, 0.787, 3.241], [2.212, 3.668, 9.538], [8.439, 6.91, 5.78], [8.236, 0.141, 6.029], [2.788, 8.4, 8.093]]}}, "structure_relaxed_by_dft": {"cubic_cell_side_angstrom": 10.325, "positions_angstrom": {"O": [[7.185, 9.576, 1.608], [5.634, 5.007, 2.815], [0.835, 4.819, 8.666], [6.233, 1.497, 0.845], [9.575, 6.036, 7.05], [7.369, 7.107, 1.673], [9.635, 7.657, 10.211], [3.726, 10.143, 5.019], [0.971, 10.092, 4.23], [6.328, 9.485, 9.416], [1.693, 4.617, 6.038], [8.843, 10.266, 9.905], [0.863, 4.498, 3.474], [9.341, 2.67, 3.859], [4.539, 7.283, 4.914], [8.709, 2.423, 9.589], [1.198, 3.013, 0.818], [4.698, 8.285, 7.316], [3.312, 2.73, 4.192], [5.857, 4.493, 0.086], [9.322, 8.336, 5.021], [5.974, 9.315, 3.627], [7.636, 1.921, 5.767], [9.524, 1.689, 1.608], [9.675, 9.451, 2.452], [9.733, 3.278, 6.703], [8.768, 5.346, 4.832], [8.452, 8.563, 7.587], [2.501, 9.984, 7.34], [3.054, 5.709, 2.735], [2.847, 8.536, 9.846], [6.506, 7.094, 9.327], [7.511, 3.959, 7.645], [5.17, 5.032, 7.787], [3.513, 0.593, 2.531], [0.954, 7.824, 7.913], [3.356, 2.089, 10.267], [0.701, 10.172, 9.064], [3.237, 4.83, 10.291], [4.766, 7.038, 1.014], [4.214, 3.264, 1.917], [1.931, 1.805, 5.997], [6.791, 4.069, 4.634], [8.342, 0.17, 4.178], [9.955, 0.339, 6.659], [2.95, 6.568, 7.275], [7.359, 0.825, 7.76], [8.49, 4.643, 2.156], [6.642, 9.373, 6.125], [9.596, 7.134, 2.719], [6.74, 6.742, 6.779], [1.566, 0.461, 0.941], [5.836, 1.818, 3.44], [0.274, 5.198, 1.05], [4.981, 2.617, 6.078], [5.761, 2.211, 8.86], [4.76, 9.487, 1.126], [3.064, 3.243, 7.952], [8.485, 5.217, 9.572], [1.26, 1.907, 3.075], [7.276, 7.168, 4.195], [0.683, 2.288, 8.771], [4.003, 4.881, 5.267], [1.979, 8.298, 2.422], [1.36, 6.98, 4.834]], "Ta": [[9.395, 3.825, 8.476], [2.807, 9.389, 1.214]], "Ti": [[2.618, 2.153, 1.789], [0.48, 8.213, 3.69], [5.122, 3.394, 3.877], [1.051, 5.983, 7.186], [1.113, 0.884, 7.461], [3.16, 3.305, 6.17], [4.645, 6.258, 6.5], [6.551, 8.414, 7.86], [4.267, 5.386, 1.487], [2.17, 5.442, 4.303], [6.429, 2.465, 7.132], [5.088, 2.766, 0.155], [5.692, 0.311, 2.393], [10.218, 3.684, 2.229], [10.263, 1.204, 10.253], [5.05, 8.948, 5.184], [7.346, 5.481, 3.399], [9.833, 8.728, 8.846], [2.454, 0.939, 4.404], [7.255, 0.83, 9.599], [8.044, 8.547, 2.971], [6.149, 8.15, 0.617], [9.186, 6.188, 0.968], [6.585, 5.261, 8.916], [8.604, 3.482, 5.237], [9.887, 0.814, 3.227], [2.211, 3.642, 9.509], [8.405, 6.928, 5.831], [8.234, 0.087, 6.015], [2.814, 8.383, 8.04]]}}, "run_times": ["melt and quench on the learned potential PET-MAD-S 1.6, 5 runs (97 to 101 atoms): 3,330 to 7,803 s each on 4 vCPUs (AMD EPYC, Intel Xeon).", "r²SCAN+rVV10 relaxation in VASP, 6 runs (97 to 101 atoms): 473 to 4,375 s each on 16 vCPUs (AMD EPYC, Intel Xeon).", "r²SCAN response to a field in VASP, 4 runs (97 to 101 atoms): 1,013 to 1,618 s each on 16 vCPUs (AMD EPYC, Intel Xeon).", "r²SCAN+rVV10 force constants in VASP, 4 runs (97 to 101 atoms): 468 to 3,274 s each on 16 vCPUs (AMD EPYC, Intel Xeon).", "r²SCAN+rVV10 elastic constants in VASP, 6 runs (97 to 101 atoms): 1,169 to 4,273 s each on 16 vCPUs (AMD EPYC, Intel Xeon).", "HSE06 levels in VASP, 4 runs (97 to 101 atoms): 150 to 363 s each on 16 vCPUs (AMD EPYC, Intel Xeon).", "r²SCAN optical spectrum in VASP, 4 runs (97 to 101 atoms): 526 to 618 s each on 16 vCPUs (AMD EPYC, Intel Xeon).", "melt and quench on the learned potential PET-MAD-S 1.6 (with VASP's single points, to correct its pressure) (97 atoms): 6,139 s on 4 vCPUs (AMD EPYC)."]}